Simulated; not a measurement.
{"title": "Diffusion of V through WC, by W vacancies", "series": ["Guests in WC, on the W site", "V in conducting carbides, on a metal's site"], "method": "Plane-wave PAW DFT in our DFT code, in a neutral periodic cell of the ideal crystal, of fixed size, at 0 K, with no zero-point energy or spin–orbit coupling. The learned potential PET-OMat-S 1.0 proposed starting structures, and gives none of the values. r²SCAN relaxed them with quicker settings: a 2×2×2 k-mesh, a smearing of 0.2 eV, coarser grids, larger cores for a host's late metals, and plane waves that fade out around 390 eV. r²SCAN's energies are single points at those structures, on a 6×6×6 mesh (interpolated from a coarser one) with that cutoff at 390 eV and a search for lower electronic and magnetic states, and are extrapolated from a smearing of 0.1 eV to none. PBEsol, RPBE and optB86b-vdW gave single points on the coarse mesh, with spin only where r²SCAN has moments and with those structures stretched to each one's own lattice, and take r²SCAN's correction for the mesh.", "search": "The potential found 13 forms and tried 61 paths between them. r²SCAN then made 14 relaxations, screened the saddles that could matter by single points, and made 6 climbing-image elastic bands, from bent starts. No saddle's vibrations were calculated. The search allows one vacancy, within 5.2 Å of the guest, and at most one host atom on a wrong site, so it leaves out clusters of vacancies. This is diffusion through the perfect lattice, while in a real film grain boundaries are often much faster.", "definitions": "The migration barrier is the highest saddle of the lowest path found on which the guest can travel without end, over the defect's lowest form. The pair has to travel as a whole, so the vacancy must also get round the guest, or leave it and come back. A binding energy is positive where the two attract. The activation energies are the highest saddle over the lone guest on its site, with and without the cost of making the vacancy, and hold at low temperature while few guests are paired. But where a vacancy costs less than the binding energy, most guests on these sites are paired in equilibrium, so the one with equilibrium vacancies counts from the pair, and equals the migration barrier. Clusters aren't allowed for. A guest that prefers another sort of site has to pay that difference too. A removed host atom goes to a reservoir at either of two limits. Each is where the host meets that pure element (body-centred cubic W; diamond) or, if that comes first, where the other element's vacancies cost nothing. Each method has its own limits, which are named as in r²SCAN. These are outer bounds, which ignore antisites, the host's other compounds and any that the guest would form. A relaxation volume is by how much the defect would swell the crystal at a fixed shape (which the bulk modulus also assumes), and directions are on the conventional cell's three axes.", "known_errors": "Against measurements, the main method's activation energies with equilibrium vacancies, taken at a pure element's chemical potential or midway between the two and not at these records' narrower limits, were 51% off on average (2.25 eV, and at worst 101% too high, for Mo in MoSi₂) for 10 cases in TiC, ZrC, NbC, NiAl, MoSi₂, TiSi₂, CoSi₂ and TiN, and 9 were too high. That misses our mark for the values. The other functionals erred alike. The cell's size and the search's limits explain a part. The rest, which wasn't tested, is probably that real samples are off stoichiometry, and diffuse by clusters of defects or along boundaries. So diffusion in a real film may be many decades faster. The barrier wasn't checked apart from the other terms. In tests, a final mesh 1.6 times as dense moved 9 barriers by 0.01 eV on average (0.4% of their size, and 0.03 eV at most), and 21 vacancies' formation energies by 0.03 eV on average (1.4% of their size, and 0.13 eV at most). Cells of twice the size moved 14 barriers by 0.09 eV on average (3.0% of their size, and 0.39 eV at most), and 12 vacancies' formation energies by 0.07 eV on average (2.3% of their size, and 0.29 eV at most). VASP in our DFT code's place moved 7 barriers by 0.01 eV on average (0.3% of their size, and 0.02 eV at most), and 4 vacancies' formation energies by 0.01 eV on average (0.3% of their size, and 0.02 eV at most). The search can miss a lower path or form. Of 53 routes that a test searched again, twice as hard and with other potentials, 4 ended with a saddle or a resting form over 0.1 eV lower, and 2 with one that much higher, by up to 23% of the barrier. Binding energies are less sure in proportion. The denser mesh moved 7 of them by 0.03 eV on average (9% of their size, and 0.06 eV at most), and the larger cells moved 10 by 0.04 eV (10%, and 0.14 eV at most).", "host": {"name": "WC", "structure": "WC type", "space_group": "P-6m2 (187)", "r²SCAN lattice constants, Å": [2.913, 2.913, 2.836], "r²SCAN bulk modulus, GPa": 404, "supercell": "128 sites, at least 11.34 Å from their images", "formation energy, eV per atom": {"r²SCAN": -0.23, "PBEsol": -0.25, "RPBE": -0.2, "optB86b-vdW": -0.25}, "r²SCAN mean Bader charges, e": {"W": 1.49, "C": -1.49}, "r²SCAN chemical potentials, in eV from the pure elements'": {"W-rich": {"W": 0.0, "C": -0.46}, "C-rich": {"W": -0.46, "C": 0.0}}}, "values": {"migration barrier, eV": {"r²SCAN": 3.69, "PBEsol": 3.8, "RPBE": 3.58, "optB86b-vdW": 3.7}, "vacancy's formation energy, eV": {"against pure W": {"r²SCAN": 6.5, "PBEsol": 6.75, "RPBE": 6.06, "optB86b-vdW": 6.54}, "W-rich": {"r²SCAN": 6.5, "PBEsol": 6.75, "RPBE": 6.06, "optB86b-vdW": 6.54}, "C-rich": {"r²SCAN": 6.04, "PBEsol": 6.26, "RPBE": 5.66, "optB86b-vdW": 6.05}}, "activation energy with equilibrium vacancies, eV": {"W-rich": {"r²SCAN": 10.01, "PBEsol": 10.42, "RPBE": 9.49, "optB86b-vdW": 10.11}, "C-rich": {"r²SCAN": 9.55, "PBEsol": 9.93, "RPBE": 9.08, "optB86b-vdW": 9.62}}, "binding energy of the lowest pair, eV": {"r²SCAN": 0.19, "PBEsol": 0.13, "RPBE": 0.16, "optB86b-vdW": 0.13}, "activation energy at a fixed concentration of vacancies, eV": {"r²SCAN": 3.51, "PBEsol": 3.67, "RPBE": 3.43, "optB86b-vdW": 3.57}, "r²SCAN binding energy of a pair 5.05 Å apart, eV": 0.11, "the path's highest hop that moves the guest": {"in which": "the guest moves 2.9 Å", "its top over the lowest pair, eV": {"r²SCAN": 2.75, "PBEsol": 2.89, "RPBE": 2.68, "optB86b-vdW": 2.81}}, "directions": "That barrier is for travel within the (0 0 1) plane or any equivalent. A vacancy that goes further than 5.2 Å from the guest wasn't tried, and might open more directions at that barrier.", "migration barrier in all three dimensions (an upper bound), eV": {"r²SCAN": 4.21, "PBEsol": 4.24, "RPBE": 4.03, "optB86b-vdW": 4.13}, "agreement": "r²SCAN, PBEsol, RPBE and optB86b-vdW put the migration barrier from 3.58 to 3.80 eV, a spread of 6% of r²SCAN's value."}, "rates": {"about": "Each is log₁₀ of a rate in s⁻¹, as ν exp(−E/kT) with that functional's energy. ν is 3.5 THz, the frequency in a sine-shaped well of the limiting hop's r²SCAN height, length and mass. That leaves out the entropy and the number of equivalent hops, which can add two or more decades, and an error of 0.1 eV is 0.75 decades at 400 °C.", "one pair's passages over the highest saddle": {"100 °C": {"r²SCAN": -37.4, "PBEsol": -38.8, "RPBE": -35.8, "optB86b-vdW": -37.5}, "400 °C": {"r²SCAN": -15.1, "PBEsol": -15.9, "RPBE": -14.3, "optB86b-vdW": -15.2}, "800 °C": {"r²SCAN": -4.8, "PBEsol": -5.3, "RPBE": -4.3, "optB86b-vdW": -4.8}}}, "the lowest form, in r²SCAN": {"form": "The guest is on a site of W, 0.05 Å from its centre. Empty site: W (2.9 Å from the guest).", "guest's nearest atoms' distances, Å": {"C": [2.15, 2.15, 2.17, 2.17, 2.22, 2.22]}, "guest's Bader charge, e": 1.5, "guest's Bader volume, Å³": 8.3, "guest's moment, μB": 0.0, "relaxation volume, Å³": -4.3, "atoms around the guest (x y z from it, Å)": "C 1.34 -0.84 -1.45; C 1.34 -0.84 1.45; C -1.46 -0.79 -1.41; C -1.46 -0.79 1.41; C 0.00 1.72 -1.40; C 0.00 1.72 1.40; W 1.43 -2.41 0.00; W -0.01 0.04 -2.81; W -0.01 0.04 2.81; W -1.46 -2.46 0.00; W -2.91 0.04 0.00; W -1.45 2.56 0.00; W 1.47 2.55 0.00"}, "the highest saddle, in r²SCAN": {"on a hop in which": "an atom of W moves 2.82 Å", "that atom's nearest atoms' distances, Å": {"C": [1.94, 1.94, 2.47, 2.47, 2.48, 2.48], "W": [2.48]}, "guest's nearest atoms' distances, Å": {"C": [2.17, 2.17, 2.17, 2.17, 2.18, 2.18]}, "guest's Bader charge, e": 1.48, "guest's Bader volume, Å³": 8.4, "guest's moment, μB": 0.0, "relaxation volume, Å³": -1.8, "atoms around the guest (x y z from it, Å)": "C -1.42 -0.86 -1.40; C 0.04 1.66 -1.40; C -1.42 -0.86 1.40; C 0.04 1.66 1.40; C 1.37 -0.79 -1.49; C 1.38 -0.79 1.49; W 0.02 -0.01 2.83; W 0.02 -0.01 -2.83; W 2.45 -1.41 0.00; W -1.41 2.50 0.00; W -2.87 -0.03 0.00; W -1.38 -2.56 0.00; W 1.53 2.47 0.00"}, "path": {"about": "Energies here are r²SCAN's with the quicker settings, over form A, which is the lowest with the final ones. These hops can be repeated without end, and each round advances the guest by 2.52 Å along [2 1 0] on average.", "forms": {"A": {"energy, eV": 0.0, "form": "The guest is on a site of W, 0.05 Å from its centre. Empty site: W (2.9 Å from the guest)."}}, "hops": [{"from": "A", "to": "A", "in which": "an atom of W moves 2.82 Å", "top, eV": 3.67}, {"from": "A", "to": "A", "in which": "an atom of W moves 2.86 Å", "top, eV": 3.25}, {"from": "A", "to": "A", "in which": "the guest moves 2.9 Å", "top, eV": 2.73}]}, "run_times": ["r²SCAN relaxation of the perfect supercell, in our DFT code (128 atoms): 47 s on 16 vCPUs (AMD EPYC).", "r²SCAN single points at the full cutoff, on the fine mesh with a search for lower electronic states, and on the coarse mesh, in our DFT code, 2 runs (127 to 128 atoms): 577 to 744 s each on 16 vCPUs (AMD EPYC).", "single points in PBEsol, RPBE, optB86b-vdW, in our DFT code, 2 runs (127 to 128 atoms): 96 to 97 s each on 8 vCPUs (AMD EPYC).", "relaxations of a reference crystal or molecule in each functional, in our DFT code, 8 runs (1 to 8 atoms): 4 to 17 s each on 8 vCPUs (AMD EPYC).", "a search for forms and paths with the learned potential PET-OMat-S 1.0, which only proposes structures (127 atoms): 751 s on 8 vCPUs (AMD EPYC).", "a stretch of the search for the lowest path, which is many r²SCAN relaxations and elastic bands, in our DFT code (127 atoms): 169 s on one H100.", "r²SCAN single points at the full cutoff, on the fine mesh with a search for lower electronic states, and on the coarse mesh, in our DFT code, 6 runs (127 to 128 atoms): 27 to 36 s each on one H100.", "single points in PBEsol, RPBE, optB86b-vdW, in our DFT code, 2 runs (127 to 128 atoms): 15 to 30 s each on one H100.", "a search for single sites' forms with the learned potential PET-OMat-S 1.0, which only proposes structures, 2 runs (127 to 128 atoms): 50 to 351 s each on 4 vCPUs (AMD EPYC).", "r²SCAN relaxations of one site, in our DFT code, 2 runs (127 to 128 atoms): 47 to 159 s each on 8 vCPUs (AMD EPYC, AMD EPYC 9755)."]}